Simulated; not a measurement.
{"formula": "V2MnNi9", "space_group": "P4/mmm", "property": "plasma frequency and Fermi velocity", "method": {"name": "r²SCAN", "program": "The DFT code and BoltzTraP2 26.3.1", "known_error": "In our tests on 28 metals, its plasma frequencies missed the measured ones by 13% in the median and were mostly too high, most of all in the magnets Fe and FeSn, at 1.7 and 2.6 times the measured."}, "notes": ["BoltzTraP2 interpolated the bands from 980 irreducible k-points. The sums over the Fermi surface are at 300 K, without spin–orbit coupling. The plasma frequency is Drude's, unscreened. All electrons are taken to have one mean free path λ, which isn't calculated. Correlations that make electrons heavier are left out.", "These are the figures of the magnetic order that is given, and can change much with that order.", "The remaining notes are on the crystal's structure and ground state.", "r²SCAN can give a metal moments that are too large, or that the real one lacks, and can choose the wrong order."], "caution": "The crystal's structure or ground state is in some doubt; see the notes after the results.", "values": {"plasma_frequency_eV": 2.15, "rms_fermi_velocity_1e5_m_per_s": 2.52, "resistivity_times_mean_free_path_1e-16_ohm_m2": 34.0, "lowest_plasma_frequency_eV": 1.77, "highest_plasma_frequency_eV": 2.31, "resistivity_times_mean_free_path_along_best_axis_1e-16_ohm_m2": 29.3, "resistivity_times_mean_free_path_along_worst_axis_1e-16_ohm_m2": 50.1, "spin_polarisation_of_current_percent": 15}, "structure": {"cell": {"a": 3.527, "c": 10.597}, "sites": [["V", "2g", 0, 0, 0.3293], ["Mn", "1a", 0, 0, 0], ["Ni", "1c", 0.5, 0.5, 0], ["Ni", "2e", 0, 0.5, 0.5], ["Ni", "2h", 0.5, 0.5, 0.3376], ["Ni", "4i", 0, 0.5, 0.1734]], "relaxed_in": "r²SCAN", "starting_structure": "a calculated one from the Alexandria database"}, "ground_state": {"method": "r²SCAN", "program": "dft", "energy_above_hull_meV_per_atom": 21, "magnetic_order": "ferromagnetic", "kind_of_order_is_decided_in_this_method": false}, "notes_on_the_results": {"notes": ["The plasma frequency is 2.31 eV in the ab plane and 1.77 along c, with a root mean square of 2.15.", "The resistivity times λ is 29.3 × 10⁻¹⁶ Ω m² in the ab plane and 50.1 along c, with a harmonic mean of 34.0.", "The mean plasma frequency is 1.63 eV for the majority spin and 1.40 eV for the minority spin, which add in squares. In these sums the two spins have 0.27 and 0.04 states per eV and atom, with root-mean-square velocities of 2.05 and 4.58 × 10⁵ m/s. With one relaxation time, the current's spin polarisation is 15%, in favour of the majority spin.", "The remaining notes are on the crystal's structure and ground state.", "The magnetic order is undecided, since the lowest states are too close to rank with confidence."]}, "run_times": {"this_property": ["r²SCAN single point with band energies, 10 runs (12 atoms, 784 k-points, spin-polarised): from 18 s (bands at 164 k-points) to 41 s (bands at 320 k-points) on 16 vCPUs (AMD EPYC), summing to 4.7 min.", "BoltzTraP2, band interpolation and Boltzmann transport, 4 runs (12 atoms, 25 bands): from 7 s (371 irreducible k-points) to 16 s (980 irreducible k-points) on 4 vCPUs (AMD EPYC), summing to 39 s.", "Together these used 78 vCPU-minutes."]}}